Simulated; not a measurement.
{"material": "amorphous Al₀.₇Nb₀.₃O₁.₈ on Ga₂AsSb", "family": "amorphous insulators on silicon, germanium and other cubic channels", "design": {"channel": "Ga2AsSb", "host": "Al", "guest": "Nb", "share": 0.3, "nitrogen": 0}, "what": "one cell of amorphous Al₀.₇Nb₀.₃O₁.₈", "formula": "Al28Nb12O72", "method": "Quenched from the melt with the learned potential PET-MAD, which also gave the vibrations, and relaxed with its cell in r²SCAN (our DFT code). The gap with vibrations is from one snapshot, so its difference from the gap at rest is noisy. A gap is at Γ. It passes over one filled level for every 20 anions, and up to as many empty ones that are spread over fewer than ten atoms. The number of empty levels that are passed over is 4 in r²SCAN, 2 in HSE06, and in dielectric-dependent PBE0 2 at rest and 4 in the snapshot. So those four gaps may not all end on the same level. With 2 empty levels passed over in each, and the same filled ones, the gaps would be 3.92, 5.05, 6.55 and 5.85 eV. Our DFT code is version 0.2.0, and VASP is version 6.6.1, in our patched build r10. PET-MAD gives forces in two ways, as the gradient of its energy and by a quicker direct prediction, which needn't agree with it. This cell was quenched with the gradient, and the glasses in the method's own check against measurements with the direct forces. The optical permittivity is from r²SCAN in VASP.", "check_against_measurements": {"summary": "This method failed its check, against internal photoemission from one group on 12 channels and photoemission from seven groups on silicon. Between channels, a change in the insulator's conduction edge over the channel's valence edge was 0.68 eV off (root mean square), where 0.5 was allowed and predicting no change gives 0.70. A change of insulator was 0.69 eV off for electrons, against 0.64, and 0.87 for holes, against 0.92. Without silica, both were about twice as far off as predicting no change. Against internal photoemission, the conduction edges of insulators other than silica lay 0.5 eV too low on silicon, on average, and 0.5 eV too high on germanium. Barriers for holes were 0.7 eV too high on average, and Al₂O₃'s and HfO₂'s on silicon 0.9 to 2.3 eV too high. Nine of the alloy channels weren't compared, SiGe among them. The channel's gap, which the barrier for electrons subtracts, is unchecked, as are the density, the permittivity and the bonds.", "properties": {}}, "caveats": ["By our own rule, a cell is partly crystallised if its cations' strongest Bragg peak is over half a perfect crystal's. Glassy ones have 0.15 to 0.4 of it, and some lie between.", "The hybrid's gaps of these glasses can miss those of real films by about 2 eV either way. Silica's is 9.9 eV against a measured 8.9 (Afanas'ev and Stesmans, 2000)."], "quench_ps": 13.8, "partly_crystallised": false, "density_g_cm3": 3.287, "optical_permittivity_zz": 3.081, "gap_ev": {"r2scan": 4.148, "hse06": 5.053, "dielectric_dependent_pbe0": 6.553, "dielectric_dependent_pbe0_with_vibrations": 6.212}, "cations": {"Al": {"anions_around": 4.357, "median_bond_angstrom": 1.79}, "Nb": {"anions_around": 5.5, "median_bond_angstrom": 1.951}}, "largest_force_left_ev_angstrom": 0.044, "structure_from_learned_potential": {"lattice_angstrom": [[11.69, 0.0, 0.0], [0.0, 11.69, 0.0], [0.0, 0.0, 11.69]], "sites_fractional": [["Al", 0.5673, 0.1194, 0.2605], ["O", 0.2514, 0.5397, 0.9048], ["Nb", 0.898, 0.6064, 0.9559], ["O", 0.0787, 0.2836, 0.5801], ["Nb", 0.7146, 0.2901, 0.0615], ["Al", 0.4183, 0.0042, 0.6222], ["Al", 0.1452, 0.1694, 0.3216], ["O", 0.3332, 0.2501, 0.0645], ["O", 0.2128, 0.8318, 0.4969], ["O", 0.3775, 0.3932, 0.6933], ["O", 0.5718, 0.2245, 0.0791], ["Al", 0.1328, 0.4543, 0.8895], ["Nb", 0.4937, 0.2505, 0.7037], ["O", 0.0289, 0.6532, 0.8128], ["O", 0.8304, 0.5866, 0.0988], ["O", 0.9354, 0.8116, 0.6765], ["O", 0.3512, 0.911, 0.312], ["Nb", 0.9541, 0.9693, 0.7083], ["O", 0.1851, 0.1888, 0.1836], ["Al", 0.5981, 0.3922, 0.2979], ["O", 0.4234, 0.1562, 0.2876], ["O", 0.1375, 0.0244, 0.3673], ["Al", 0.4914, 0.8814, 0.3228], ["Al", 0.5773, 0.4996, 0.9547], ["O", 0.191, 0.7632, 0.9939], ["O", 0.3869, 0.8556, 0.6382], ["O", 0.3787, 0.5695, 0.3199], ["O", 0.2386, 0.0542, 0.9545], ["O", 0.6874, 0.5495, 0.6146], ["O", 0.6072, 0.611, 0.0527], ["Al", 0.0026, 0.3165, 0.4563], ["Nb", 0.0545, 0.2614, 0.735], ["O", 0.0046, 0.1884, 0.3758], ["O", 0.8999, 0.2799, 0.7476], ["O", 0.5617, 0.9622, 0.5872], ["Al", 0.5275, 0.8133, 0.5815], ["Al", 0.2522, 0.7752, 0.6388], ["O", 0.7397, 0.8688, 0.4865], ["Nb", 0.8367, 0.8126, 0.375], ["O", 0.2591, 0.256, 0.376], ["O", 0.0055, 0.9363, 0.8652], ["O", 0.513, 0.7664, 0.4368], ["Al", 0.3799, 0.1827, 0.4338], ["Al", 0.7296, 0.2642, 0.4381], ["O", 0.7616, 0.7989, 0.2273], ["O", 0.7871, 0.6226, 0.8363], ["Al", 0.1164, 0.7238, 0.4549], ["Al", 0.3967, 0.4953, 0.1727], ["Al", 0.6989, 0.5632, 0.1635], ["Nb", 0.2169, 0.4932, 0.3494], ["O", 0.9887, 0.0087, 0.5575], ["Al", 0.4569, 0.2935, 0.0032], ["O", 0.5175, 0.773, 0.2169], ["O", 0.8935, 0.9582, 0.3358], ["Nb", 0.1767, 0.174, 0.0113], ["Al", 0.8775, 0.1139, 0.0238], ["Al", 0.7789, 0.1898, 0.776], ["O", 0.9165, 0.5645, 0.5917], ["Al", 0.6688, 0.0057, 0.4886], ["O", 0.6468, 0.2368, 0.3111], ["O", 0.0032, 0.4835, 0.9568], ["O", 0.7009, 0.4102, 0.1787], ["O", 0.3777, 0.6338, 0.1061], ["O", 0.1564, 0.6369, 0.3419], ["O", 0.8282, 0.2061, 0.1339], ["O", 0.4641, 0.4407, 0.0346], ["O", 0.6966, 0.4072, 0.9496], ["O", 0.7812, 0.187, 0.9269], ["O", 0.3419, 0.6484, 0.6928], ["O", 0.3359, 0.0516, 0.5037], ["O", 0.4687, 0.2422, 0.5371], ["O", 0.079, 0.4171, 0.3768], ["O", 0.8256, 0.974, 0.0376], ["O", 0.7444, 0.1304, 0.4969], ["Al", 0.5039, 0.7248, 0.0639], ["O", 0.1444, 0.2981, 0.8884], ["O", 0.1331, 0.6644, 0.5964], ["Nb", 0.7915, 0.5159, 0.5021], ["Nb", 0.2691, 0.497, 0.6649], ["O", 0.6524, 0.2363, 0.7086], ["O", 0.4207, 0.7265, 0.922], ["O", 0.6089, 0.829, 0.0115], ["O", 0.7919, 0.6326, 0.3981], ["O", 0.5754, 0.7333, 0.6997], ["O", 0.1782, 0.827, 0.7562], ["O", 0.6002, 0.56, 0.2803], ["O", 0.4804, 0.2887, 0.859], ["O", 0.5515, 0.5599, 0.8197], ["O", 0.0675, 0.1085, 0.7425], ["O", 0.0215, 0.1351, 0.0131], ["Al", 0.9908, 0.0395, 0.4144], ["Al", 0.2959, 0.6578, 0.9827], ["O", 0.6632, 0.405, 0.4374], ["O", 0.2576, 0.4255, 0.204], ["O", 0.457, 0.3705, 0.2465], ["O", 0.8208, 0.0481, 0.7362], ["Al", 0.6719, 0.6179, 0.7439], ["O", 0.9544, 0.7476, 0.9915], ["Al", 0.2589, 0.9501, 0.4153], ["Al", 0.3284, 0.269, 0.2196], ["Nb", 0.0833, 0.7975, 0.8843], ["Al", 0.4598, 0.6789, 0.7873], ["O", 0.2675, 0.4803, 0.5092], ["O", 0.9778, 0.7657, 0.4311], ["O", 0.8584, 0.3517, 0.4716], ["O", 0.6162, 0.0191, 0.1575], ["Al", 0.9943, 0.67, 0.6669], ["O", 0.4269, 0.1089, 0.7254], ["O", 0.1313, 0.4418, 0.7332], ["Nb", 0.7064, 0.9016, 0.1085], ["Al", 0.4971, 0.6595, 0.3245], ["O", 0.5788, 0.0003, 0.3645]]}, "structure_after_r2scan": {"lattice_angstrom": [[11.875, -0.395, -0.516], [-0.395, 11.433, -0.268], [-0.516, -0.268, 11.287]], "sites_fractional": [["Al", 0.5638, 0.1217, 0.2377], ["O", 0.2579, 0.5385, 0.8865], ["Nb", 0.9244, 0.6299, 0.9753], ["O", 0.0555, 0.277, 0.5609], ["Nb", 0.7116, 0.2984, 0.0982], ["Al", 0.4228, 0.0153, 0.6241], ["Al", 0.1343, 0.1913, 0.314], ["O", 0.328, 0.2234, 0.0417], ["O", 0.216, 0.8299, 0.4939], ["O", 0.3648, 0.3944, 0.7008], ["O", 0.5635, 0.2083, 0.0812], ["Al", 0.1317, 0.451, 0.8915], ["Nb", 0.4976, 0.2693, 0.7027], ["O", 0.0337, 0.6845, 0.8194], ["O", 0.8472, 0.6018, 0.1062], ["O", 0.9093, 0.7845, 0.6177], ["O", 0.3301, 0.8991, 0.2987], ["Nb", 0.9208, 0.9544, 0.6798], ["O", 0.1768, 0.1789, 0.1692], ["Al", 0.5997, 0.4103, 0.307], ["O", 0.4219, 0.1474, 0.2676], ["O", 0.1333, 0.0325, 0.3582], ["Al", 0.4702, 0.8862, 0.3285], ["Al", 0.5754, 0.4839, 0.9603], ["O", 0.2168, 0.7641, 0.9983], ["O", 0.3929, 0.8666, 0.6532], ["O", 0.3757, 0.5646, 0.3293], ["O", 0.1718, 0.0055, 0.9542], ["O", 0.6981, 0.5664, 0.6294], ["O", 0.6148, 0.6056, 0.0667], ["Al", 0.9884, 0.3083, 0.4241], ["Nb", 0.037, 0.2545, 0.7185], ["O", 0.9861, 0.1717, 0.3457], ["O", 0.8907, 0.272, 0.7438], ["O", 0.5632, 0.9808, 0.5976], ["Al", 0.5273, 0.8274, 0.5996], ["Al", 0.2559, 0.7826, 0.6459], ["O", 0.7321, 0.8812, 0.4912], ["Nb", 0.8467, 0.809, 0.41], ["O", 0.2748, 0.2559, 0.3641], ["O", 0.9737, 0.9127, 0.8262], ["O", 0.4972, 0.7774, 0.4501], ["Al", 0.3894, 0.177, 0.4185], ["Al", 0.7333, 0.2683, 0.4283], ["O", 0.7569, 0.7565, 0.2496], ["O", 0.8014, 0.6458, 0.8584], ["Al", 0.1172, 0.7113, 0.4467], ["Al", 0.4013, 0.4875, 0.1734], ["Al", 0.7206, 0.6002, 0.1892], ["Nb", 0.2262, 0.4752, 0.3423], ["O", 0.9542, 0.9692, 0.5125], ["Al", 0.4555, 0.2805, 0.999], ["O", 0.5167, 0.7801, 0.23], ["O", 0.8708, 0.9393, 0.2995], ["Nb", 0.1572, 0.1568, 0.9989], ["Al", 0.8649, 0.1237, 0.0255], ["Al", 0.768, 0.1794, 0.7744], ["O", 0.9263, 0.5361, 0.6144], ["Al", 0.6635, 0.0141, 0.4922], ["O", 0.6539, 0.2482, 0.2884], ["O", 0.0227, 0.5026, 0.9651], ["O", 0.7141, 0.437, 0.208], ["O", 0.3901, 0.6254, 0.1106], ["O", 0.1482, 0.606, 0.3393], ["O", 0.843, 0.2297, 0.1402], ["O", 0.464, 0.4303, 0.0444], ["O", 0.6977, 0.4004, 0.9774], ["O", 0.7613, 0.1737, 0.9268], ["O", 0.3433, 0.6543, 0.6984], ["O", 0.3415, 0.0514, 0.4946], ["O", 0.4722, 0.2541, 0.5332], ["O", 0.095, 0.3606, 0.3371], ["O", 0.8476, 0.9761, 0.0556], ["O", 0.7451, 0.1424, 0.4974], ["Al", 0.5243, 0.7234, 0.0772], ["O", 0.1395, 0.2895, 0.8821], ["O", 0.1299, 0.6659, 0.5981], ["Nb", 0.7911, 0.5155, 0.5197], ["Nb", 0.2596, 0.4969, 0.6792], ["O", 0.6487, 0.2431, 0.7088], ["O", 0.4361, 0.731, 0.9328], ["O", 0.6379, 0.8264, 0.0426], ["O", 0.8025, 0.6337, 0.4188], ["O", 0.5819, 0.7459, 0.7164], ["O", 0.1898, 0.8443, 0.7631], ["O", 0.5958, 0.5698, 0.2989], ["O", 0.5043, 0.3252, 0.8659], ["O", 0.5605, 0.5638, 0.8272], ["O", 0.0389, 0.0946, 0.7126], ["O", 0.0038, 0.1509, 0.9944], ["Al", 0.9849, 0.0244, 0.3788], ["Al", 0.3108, 0.659, 0.9822], ["O", 0.6607, 0.398, 0.4575], ["O", 0.2626, 0.4097, 0.1855], ["O", 0.4586, 0.3674, 0.2543], ["O", 0.7982, 0.0377, 0.7134], ["Al", 0.6799, 0.6346, 0.7641], ["O", 0.9973, 0.7743, 0.0184], ["Al", 0.2473, 0.9474, 0.4021], ["Al", 0.3292, 0.2591, 0.2064], ["Nb", 0.11, 0.8319, 0.8999], ["Al", 0.4713, 0.6812, 0.7958], ["O", 0.2484, 0.4759, 0.5141], ["O", 0.9933, 0.7648, 0.3938], ["O", 0.8595, 0.3632, 0.4408], ["O", 0.6606, 0.0284, 0.1797], ["Al", 0.9972, 0.6708, 0.6676], ["O", 0.4244, 0.1279, 0.7316], ["O", 0.1183, 0.4334, 0.7297], ["Nb", 0.7452, 0.906, 0.1469], ["Al", 0.496, 0.6655, 0.3347], ["O", 0.5602, 0.014, 0.3652]]}, "run_times": ["r²SCAN and HSE06 on the channel's crystal in our DFT code (8 atoms): 91 s on 16 vCPUs (AMD EPYC).", "melt and quench of the insulator on the channel with PET-MAD, 10 runs (257 atoms): 615 to 1,809 s each on 16 vCPUs (AMD EPYC, Intel Xeon).", "r²SCAN relaxation of the stack in our DFT code, 10 runs (257 atoms): 225 to 417 s each on 16 vCPUs (AMD EPYC, Intel Xeon).", "melt, quench and vibrations of the glass with PET-MAD, on its energy's gradient, 6 runs (112 atoms): 5,863 to 6,122 s each on 4 vCPUs (AMD EPYC).", "r²SCAN relaxation of the glass in our DFT code, 6 runs (112 atoms): 132 to 457 s each on 16 vCPUs (AMD EPYC).", "levels of the glass in our DFT code, once with HSE06 and twice with dielectric-dependent PBE0, 6 runs (112 atoms): 163 to 801 s each on 16 vCPUs (AMD EPYC, Intel Xeon)."]}